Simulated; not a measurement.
{"material": "amorphous SiO₂/largely crystalline HfO₂ with an oxide layer of 75% Ce and 25% Dy", "family": "dipole layers between amorphous silica and largely crystalline hafnia", "design": {"dopant": "Ce", "codopant": "Dy", "share": 25}, "added_cations_1e14_per_cm2": {"Ce": 5.44, "Dy": 1.81}, "method": "Learned potentials made this structure. NEP89 quenched the two films, and PET-MAD relaxed them, and then, with every mass set to 25 u, melted the middle of the stack at 5000 K, held it at 3200 K for 4.5 ps, cooled it to 1400 K in 9 ps and then to 100 K, and relaxed it. r²SCAN in our DFT code at 500 eV (PAW, Γ point, dipole correction) then relaxed it for up to 12 steps, towards 0.12 eV/Å. Atoms tagged 0 stayed where the potentials put them, and those tagged 2 moved as one body. The undoped stacks' and crystalline oxides' values were calculated beforehand in our DFT code, with the same PAW files. A threshold shift is the vacuum step of a blank, which is the same stack with a layer of HfO₂, less this stack's. The learned potential is poor for open 4f shells, so it melted Y in place of Dy, and only the DFT relaxation tells the two apart. There Dy is trivalent, with its 4f electrons held in the core, so their levels are left out of the gap.", "check_against_measurements": "This method missed its check: for six elements, differences between mean shifts were 0.32 V off, where 0.25 was allowed and predicting no change gives 0.44. That supports a large change's direction, and not its size. The other quantities are unchecked. No measured shift was compared for Ce. Measured with Dy alone, in other stacks: about −0.25 V from a 1 nm cap, of which an unknown share reached the interface (Van Elshocht et al., Journal of Vacuum Science and Technology B 27, 209, 2009).", "limits": "There is no silicon channel, gate metal or fixed charge, and the layer was put at the interface by hand. The potentials have no explicit long-range electrostatics. PET-MAD's energies favour large dipoles more than r²SCAN's do, so it probably exaggerates differences between layers. The slab's free faces can set its gap. The melt's height is fixed by an assumed volume for each oxide, which the added thickness mostly repeats.", "note": "This is one small glass. Its step scatters from glass to glass by 0.6 to 1.2 V, depending on the layer, so only the mean of many is a prediction. A state's shares are as our DFT code divides it among the atoms, and another division would give other shares.", "caution": "Some of these results are doubtful; see the notes after them.", "zero_of_the_shifts": "The blank only adds HfO₂ to HfO₂, which should shift nothing, yet its vacuum step lies 0.26 ± 0.05 V from that of the stack with no layer, for an unknown cause. So the zero of these shifts is unsure by about that much, and those from the blank were mostly more negative than the measured ones.", "threshold_shift_of_all_cells_V": {"mean": -0.391, "standard_error": 0.057, "cells": 126, "mean_from_the_stack_with_no_layer": -0.13}, "r2SCAN": {"vacuum_step_hafnia_less_silica_eV": -0.966, "slab_gap_eV": 1.022, "highest_filled_state_shares": {"Si": 0.0, "O": 0.94, "Hf": 0.04, "Ce": 0.01, "Dy": 0.0}, "lowest_empty_state_shares": {"Si": 0.0, "O": 0.03, "Hf": 0.0, "Ce": 0.96, "Dy": 0.0}, "threshold_shift_V": -0.651, "largest_force_left_eV_per_angstrom": 0.105, "dopants": {"Ce": {"effective_coordination_number": 4.01, "oxygen_bond_angstrom": 2.164, "share_of_its_oxygens_on_Si": 0.62, "share_of_its_oxygens_on_Hf": 0.38}, "Dy": {"effective_coordination_number": 5.38, "oxygen_bond_angstrom": 2.255, "share_of_its_oxygens_on_Si": 0.55, "share_of_its_oxygens_on_Hf": 0.45}}, "Si_O_Si_bridges": 36, "oxygens_on_one_Si": 24, "O_O_bonds": 0}, "structure_from_the_learned_potentials": {"cell_angstrom": [10.5, 10.5, 29.0], "elements": "Si O Si O O O O O O Si O O O O Si Si O Si O Si O O O O Si O Si Si O O Si O O Si Si Si O O O Si O Si O O O Si Si Si Si O O O O O O O O O O O Si Si O O Si O O Si O O O O Hf O O O O O O O O O O O Hf Hf Hf O Hf O O O O O Hf Hf O O Hf O Hf O O O Hf O O O O Hf Hf O O Hf O O O O Hf Hf O O Hf Hf O O Hf O O Hf O O O Hf Hf O O O Hf O Hf O Hf O O Ce O Ce O O O O O Ce O O O Dy O O Ce Ce Ce O Dy O O", "tags": "11101010110010101110000110000110000010011010110111100110111000100001110011112122211211121222111221212222121122212221211121121112211112211221222211111111111111111111111", "positions_angstrom": [[3.804, 8.587, 13.889], [8.147, 1.41, 11.659], [1.211, 0.626, 15.04], [9.895, 1.526, 6.019], [6.873, 3.218, 12.997], [2.95, 8.216, 5.297], [3.767, 9.715, 12.661], [3.954, 6.67, 8.722], [9.873, 9.751, 11.8], [1.592, 5.296, 15.991], [7.539, 0.433, 5.25], [5.524, 9.154, 5.222], [1.329, 7.484, 11.618], [8.316, 4.594, 7.662], [9.072, 0.281, 10.894], [4.426, 3.384, 8.545], [4.354, 2.52, 12.568], [7.205, 4.652, 8.904], [1.856, 1.544, 10.554], [0.412, 2.685, 6.562], [1.203, 8.597, 7.208], [1.874, 0.763, 8.186], [1.94, 2.366, 6.145], [7.066, 6.052, 9.614], [9.335, 5.49, 12.163], [10.326, 4.081, 5.997], [7.068, 9.426, 5.692], [8.041, 10.284, 8.292], [0.317, 2.795, 8.191], [5.335, 8.512, 10.073], [3.941, 3.639, 11.463], [9.375, 7.399, 7.242], [2.1, 6.208, 6.791], [9.219, 7.242, 5.625], [4.06, 9.236, 5.951], [2.875, 1.327, 6.996], [2.453, 5.071, 14.636], [3.12, 4.274, 8.216], [8.546, 5.795, 5.3], [7.884, 3.03, 11.667], [4.85, 8.462, 19.255], [1.636, 7.568, 6.018], [7.846, 10.169, 9.9], [5.764, 4.244, 8.191], [7.485, 3.54, 10.181], [5.556, 2.351, 13.658], [8.265, 1.59, 6.127], [4.12, 8.306, 9.016], [0.575, 6.885, 10.316], [4.415, 2.924, 10.086], [5.999, 0.817, 13.579], [0.289, 7.352, 5.092], [3.415, 0.221, 5.952], [9.873, 5.903, 10.716], [2.856, 9.029, 9.785], [9.588, 9.929, 7.956], [9.226, 3.806, 12.218], [5.094, 2.9, 15.105], [10.397, 1.529, 15.339], [7.849, 1.303, 7.706], [10.303, 8.498, 8.006], [2.657, 5.803, 8.266], [1.498, 6.012, 9.347], [7.112, 9.356, 7.324], [8.732, 4.411, 6.118], [4.313, 8.902, 7.502], [8.168, 8.371, 5.09], [0.927, 1.641, 9.21], [1.181, 0.003, 13.538], [10.49, 8.177, 9.555], [4.19, 2.051, 7.642], [7.878, 3.098, 5.626], [5.635, 2.104, 19.488], [7.539, 2.872, 19.865], [0.72, 5.653, 20.268], [10.063, 1.023, 9.866], [0.8, 4.183, 23.908], [4.302, 0.529, 20.278], [4.302, 4.184, 23.909], [0.801, 9.433, 23.909], [9.553, 1.774, 21.899], [4.309, 9.092, 15.342], [10.332, 5.899, 13.387], [7.801, 9.432, 23.908], [8.082, 9.92, 18.536], [10.321, 2.56, 17.069], [8.109, 7.245, 16.813], [4.303, 9.432, 23.909], [2.93, 8.04, 19.936], [6.052, 9.75, 22.089], [6.05, 1.776, 21.9], [9.553, 9.749, 22.088], [9.778, 3.519, 18.822], [9.413, 0.928, 18.074], [3.574, 2.751, 16.436], [2.551, 8.282, 23.48], [4.298, 6.992, 23.846], [4.113, 1.36, 17.714], [9.552, 3.032, 23.482], [1.658, 2.279, 17.871], [4.302, 5.617, 22.379], [7.804, 4.183, 23.91], [7.804, 6.991, 23.849], [4.303, 1.742, 23.856], [9.683, 7.001, 19.741], [2.551, 4.501, 22.09], [6.616, 6.2, 17.968], [8.358, 3.367, 16.633], [9.553, 4.496, 22.086], [6.052, 3.032, 23.482], [9.553, 8.281, 23.48], [6.834, 8.801, 12.323], [0.802, 6.99, 23.853], [4.303, 0.37, 22.383], [2.546, 7.028, 21.895], [7.701, 5.824, 15.452], [0.803, 1.742, 23.855], [5.841, 3.571, 18.152], [1.128, 8.444, 17.544], [6.175, 6.992, 19.732], [2.554, 1.78, 21.901], [8.076, 0.361, 20.305], [9.396, 1.893, 19.902], [2.552, 3.034, 23.484], [0.761, 0.896, 20.259], [0.792, 8.281, 19.692], [2.584, 1.263, 19.453], [6.053, 4.5, 22.091], [6.053, 7.025, 21.897], [7.715, 4.362, 18.448], [2.272, 7.976, 13.988], [2.669, 4.581, 17.049], [7.858, 8.205, 19.714], [7.803, 0.367, 22.382], [0.801, 5.619, 22.379], [9.017, 8.163, 15.144], [4.232, 6.087, 20.242], [7.802, 1.741, 23.851], [0.803, 0.369, 22.382], [2.53, 7.015, 18.363], [7.804, 5.616, 22.38], [9.555, 7.025, 21.897], [6.052, 8.282, 23.479], [2.553, 9.753, 22.092], [9.59, 8.504, 17.813], [2.707, 5.949, 12.773], [7.864, 5.954, 12.538], [4.842, 9.751, 17.367], [1.072, 6.831, 16.222], [2.411, 4.127, 11.663], [3.662, 3.009, 19.688], [6.928, 8.859, 17.148], [6.398, 0.561, 18.325], [8.662, 4.289, 14.762], [7.8, 5.653, 20.259], [0.283, 4.306, 15.966], [2.599, 9.692, 18.509], [2.578, 4.864, 19.292], [4.53, 7.291, 13.183], [4.698, 5.064, 11.708], [5.83, 10.239, 11.692], [1.824, 10.025, 11.4], [0.061, 8.302, 13.988], [1.102, 9.757, 15.977], [6.169, 6.762, 11.448], [9.178, 5.999, 18.035], [2.525, 1.559, 15.305]]}, "structure_after_r2SCAN": {"cell_angstrom": [10.5, 10.5, 29.0], "elements": "Si O Si O O O O O O Si O O O O Si Si O Si O Si O O O O Si O Si Si O O Si O O Si Si Si O O O Si O Si O O O Si Si Si Si O O O O O O O O O O O Si Si O O Si O O Si O O O O Hf O O O O O O O O O O O Hf Hf Hf O Hf O O O O O Hf Hf O O Hf O Hf O O O Hf O O O O Hf Hf O O Hf O O O O Hf Hf O O Hf Hf O O Hf O O Hf O O O Hf Hf O O O Hf O Hf O Hf O O Ce O Ce O O O O O Ce O O O Dy O O Ce Ce Ce O Dy O O", "tags": "11101010110010101110000110000110000010011010110111100110111000100001110011112122211211121222111221212222121122212221211121121112211112211221222211111111111111111111111", "positions_angstrom": [[3.78, 8.598, 13.796], [8.189, 1.395, 11.637], [1.239, 0.652, 14.937], [9.895, 1.526, 6.019], [6.902, 3.184, 12.955], [2.95, 8.216, 5.297], [3.752, 9.734, 12.576], [3.954, 6.67, 8.722], [9.837, 9.687, 11.836], [1.506, 5.311, 15.867], [7.539, 0.433, 5.25], [5.524, 9.154, 5.222], [1.303, 7.501, 11.599], [8.316, 4.594, 7.662], [9.084, 0.23, 10.906], [4.426, 3.384, 8.545], [4.423, 2.437, 12.503], [7.206, 4.639, 8.893], [1.914, 1.625, 10.52], [0.412, 2.685, 6.562], [1.203, 8.597, 7.208], [1.874, 0.763, 8.186], [1.94, 2.366, 6.145], [7.088, 6.033, 9.615], [9.342, 5.458, 12.103], [10.326, 4.081, 5.997], [7.068, 9.426, 5.692], [8.041, 10.284, 8.292], [0.317, 2.795, 8.191], [5.35, 8.509, 10.056], [3.994, 3.608, 11.457], [9.375, 7.399, 7.242], [2.1, 6.208, 6.791], [9.219, 7.242, 5.625], [4.06, 9.236, 5.951], [2.875, 1.327, 6.996], [2.395, 5.083, 14.53], [3.12, 4.274, 8.216], [8.546, 5.795, 5.3], [7.911, 3.01, 11.628], [4.776, 8.487, 19.149], [1.636, 7.568, 6.018], [7.865, 10.155, 9.898], [5.764, 4.244, 8.191], [7.498, 3.497, 10.143], [5.589, 2.318, 13.636], [8.265, 1.59, 6.127], [4.134, 8.299, 9.008], [0.569, 6.898, 10.299], [4.458, 2.91, 10.073], [6.062, 0.788, 13.593], [0.289, 7.352, 5.092], [3.415, 0.221, 5.952], [9.856, 5.917, 10.667], [2.868, 9.012, 9.775], [9.588, 9.929, 7.956], [9.267, 3.778, 12.147], [5.082, 2.918, 15.035], [10.409, 1.537, 15.189], [7.849, 1.303, 7.706], [10.303, 8.498, 8.006], [2.657, 5.803, 8.266], [1.508, 6.013, 9.36], [7.112, 9.356, 7.324], [8.732, 4.411, 6.118], [4.313, 8.902, 7.502], [8.168, 8.371, 5.09], [0.95, 1.658, 9.204], [1.229, 0.006, 13.434], [10.488, 8.195, 9.553], [4.19, 2.051, 7.642], [7.878, 3.098, 5.626], [5.555, 2.108, 19.365], [7.452, 2.893, 19.712], [0.624, 5.664, 20.109], [10.176, 0.916, 9.926], [0.711, 4.199, 23.753], [4.221, 0.546, 20.114], [4.212, 4.199, 23.753], [0.712, 9.448, 23.754], [9.464, 1.79, 21.744], [4.278, 9.117, 15.231], [10.31, 5.91, 13.325], [7.712, 9.447, 23.753], [8.016, 9.942, 18.386], [10.269, 2.562, 16.928], [8.002, 7.264, 16.697], [4.213, 9.447, 23.753], [2.848, 8.058, 19.821], [5.963, 9.765, 21.934], [5.961, 1.792, 21.744], [9.463, 9.764, 21.933], [9.713, 3.523, 18.662], [9.331, 0.953, 17.909], [3.546, 2.801, 16.383], [2.462, 8.297, 23.324], [4.209, 7.007, 23.691], [4.046, 1.342, 17.582], [9.463, 3.048, 23.326], [1.606, 2.281, 17.695], [4.213, 5.632, 22.223], [7.714, 4.198, 23.754], [7.715, 7.006, 23.694], [4.214, 1.758, 23.7], [9.594, 7.0, 19.6], [2.462, 4.517, 21.935], [6.512, 6.2, 17.828], [8.289, 3.382, 16.469], [9.463, 4.512, 21.931], [5.963, 3.047, 23.327], [9.463, 8.297, 23.325], [6.894, 8.779, 12.259], [0.712, 7.006, 23.698], [4.214, 0.385, 22.228], [2.457, 7.043, 21.74], [7.554, 5.862, 15.327], [0.713, 1.757, 23.699], [5.753, 3.546, 17.972], [1.056, 8.455, 17.435], [6.093, 7.003, 19.598], [2.464, 1.795, 21.746], [7.996, 0.372, 20.146], [9.306, 1.914, 19.757], [2.462, 3.049, 23.328], [0.667, 0.922, 20.094], [0.705, 8.288, 19.548], [2.493, 1.269, 19.308], [5.964, 4.515, 21.936], [5.963, 7.04, 21.742], [7.619, 4.362, 18.298], [2.27, 7.958, 13.913], [2.568, 4.622, 16.948], [7.774, 8.207, 19.536], [7.714, 0.382, 22.226], [0.712, 5.634, 22.224], [8.999, 8.122, 15.033], [4.147, 6.102, 20.09], [7.713, 1.756, 23.696], [0.714, 0.385, 22.227], [2.456, 7.052, 18.232], [7.715, 5.632, 22.224], [9.466, 7.04, 21.742], [5.962, 8.298, 23.324], [2.464, 9.769, 21.936], [9.515, 8.519, 17.664], [2.725, 5.956, 12.683], [7.856, 5.854, 12.507], [4.766, 9.769, 17.288], [0.988, 6.846, 16.088], [2.464, 4.092, 11.645], [3.58, 3.026, 19.501], [6.84, 8.883, 17.002], [6.328, 0.575, 18.185], [8.572, 4.358, 14.655], [7.714, 5.66, 20.098], [0.195, 4.325, 15.828], [2.515, 9.709, 18.396], [2.491, 4.897, 19.181], [4.535, 7.325, 13.088], [4.748, 5.028, 11.719], [5.855, 10.232, 11.702], [1.815, 10.087, 11.331], [0.051, 8.306, 13.9], [1.096, 9.766, 15.845], [6.186, 6.762, 11.422], [9.077, 6.002, 17.873], [2.552, 1.578, 15.2]]}, "notes_on_the_results": {"known_limit": "Where our DFT code holds a lanthanide's 4f shell in the core, it uses pslibrary's PAW files with an added f projector. That projector was set by agreement with VASP, so a repeat in VASP isn't wholly independent. "}, "run_times": ["melt and quench of 2 cells with the learned potential PET-MAD, 64 runs (167 atoms): 2,269 to 6,037 s each on 4 vCPUs (AMD EPYC, Intel Xeon).", "r²SCAN relaxation in our DFT code, 127 runs (167 atoms): 453 to 4,989 s each on 16 vCPUs (AMD EPYC, Intel Xeon).", "HSE06 single point in our DFT code, 4 runs (167 atoms): 740 to 1,771 s each on 16 vCPUs (Intel Xeon).", "r²SCAN relaxation in our DFT code, with no result as it passed its time limit: 21,604 s on 16 vCPUs (Intel Xeon)."]}